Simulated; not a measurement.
{"formula": "CrRh2Se4", "space_group": "C2/m", "property": "surface energy and work function", "of": {"face": "(1 0 0)", "termination": "half a plane of Cr, with 2 Se at 1.49 Å beneath it as cut"}, "method": {"name": "r²SCAN on a slab", "program": "dft", "known_error": "In our r²SCAN tests on four faces of Fe and Ni, work functions were 0.25 to 1.0 eV too low, and Fe's mean surface energy matched measurement; other magnets' are untested."}, "notes": ["The slab was started in the crystal's magnetic order, and no other was tried at the face.", "The surface stress is rough: in our test on one face of a metal, it went from 0.8 to 1.9 N/m with the mesh and the thickness.", "The moments are sizes, for each element's outermost atoms, however deep those lie. Each is within a sphere whose radius is about 0.4 of its atom's shortest bond, so a change in that bond at the face changes the value by that alone.", "The cut leaves half of one plane on each side, and a face that ends in a whole plane can have very different values.", "The cut breaks 12.5 Cr–Se (2.59 to 2.63 Å) and 4.2 Cr–Rh (2.91 Å) bonds per nm², for the two new faces together.", "The slab is bare and stoichiometric. A learned potential (PET-OMat) chose its cut and starting positions, from which r²SCAN relaxed it. A reconstruction may have been missed, and no other thickness was tried.", "The remaining notes are on the crystal's structure and ground state.", "Without a U, r²SCAN can turn an insulating sulfide or selenide with moments into a metal, as r²SCAN did GaV₄S₈ in our tests, though most such metals had no gap in HSE06 either.", "r²SCAN can give a metal moments that are too large, or that the real one lacks, and can choose the wrong order."], "structure": {"cell": {"a": 12.884, "b": 3.685, "c": 6.503, "beta": 119.03}, "sites": [["Cr", "2a", 0, 0, 0], ["Rh", "4i", 0.2582, 0, 0.2723], ["Se", "4i", 0.1315, 0, 0.4614], ["Se", "4i", 0.3672, 0, 0.0299]], "relaxed_in": "r²SCAN", "starting_structure": "a calculated one from the Materials Project", "slab": {"atoms": 56, "thickness_A": 11.3, "surface_cell": {"a": 7.37, "b": 13.01, "gamma": 90.0}}}, "values": {"surface_energy_J_per_m2": 0.65, "work_function_eV": 4.03, "tensile_surface_stress_averaged_over_directions_N_per_m": 0.4, "outer_atoms_move_out_from_slab_middle_A": {"Cr": -0.23}, "moment_within_spheres_of_topmost_atoms_μB": {"Cr": 3.63}, "their_moment_within_spheres_in_the_crystal_μB": {"Cr": 3.29}}, "ground_state": {"method": "r²SCAN", "program": "dft", "energy_above_hull_meV_per_atom": 42, "magnetic_order": "antiferromagnetic"}, "run_times": {"this_property": ["The learned potential PET-OMat, first guess at the structure, which DFT may not use (14 atoms): 9 s on 4 vCPUs (AMD EPYC).", "The learned potential PET-OMat, screening and relaxations of candidate slabs, 3 runs (at most 96 atoms): from 49 s (1 face) to 4.9 min (16 faces) on 16 vCPUs, summing to 7.0 min.", "r²SCAN relaxation in a fixed cell, 3 runs (spin-polarised, cell with vacuum): from 73 s (14 atoms, 60 k-points, 5 steps) to 2.7 min (28 atoms, 30 k-points, 6 steps) on 16 vCPUs (AMD EPYC), summing to 5.6 min.", "r²SCAN single point, 6 runs (spin-polarised): from 75 s (14 atoms, 120 k-points, cell with vacuum) to 3.8 min (28 atoms, 480 k-points) on 16 vCPUs (AMD EPYC), summing to 14 min.", "Together these used 7.0 vCPU-hours.", "These runs were for 3 cuts of its faces together."]}}